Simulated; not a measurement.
{"formula": "ScHfZrIn", "space_group": "P4/nmm", "property": "Bader charges", "method": {"name": "r²SCAN, with Bader's analysis of the density", "program": "our DFT code", "known_error": "In our tests on over 100 crystals, our DFT code's and VASP's mean charges of an element differed by 0.01 e in the median, and by about 0.3 e at most, in perchlorates, where our DFT code's match a calculation with all the electrons."}, "notes": ["A Bader charge is not an oxidation state: in a salt it's usually smaller, and in an alloy it also counts how the atoms share the space.", "Our own script averages the atoms' charges, and gives any maximum of the density on a bond between two like atoms of a non-metal or metalloid to those atoms.", "Electrons between the atoms, as in an electride, count as an atom's unless the density has a maximum there.", "The values leave out spin–orbit coupling."], "caution": "The crystal's structure or ground state is in some doubt; see the notes after the results.", "values": {"mean_charges_e": {"Sc": 1.08, "Hf": 0.36, "Zr": 0.09, "In": -1.52}, "mean_basin_volumes_Å3": {"Sc": 14.8, "Hf": 20.9, "Zr": 23.7, "In": 30.1}}, "structure": {"origin_choice": 2, "cell": {"a": 4.367, "c": 9.39}, "sites": [["Sc", "2a", 0.75, 0.25, 0], ["Hf", "2b", 0.75, 0.25, 0.5], ["Zr", "2c", 0.25, 0.25, 0.2583], ["In", "2c", 0.25, 0.25, 0.75]], "relaxed_in": "r²SCAN", "starting_structure": "a calculated one from the Alexandria database"}, "ground_state": {"method": "r²SCAN", "program": "our DFT code", "energy_above_hull_meV_per_atom": 71, "magnetic_order": "antiferromagnetic", "kind_of_order_is_decided_in_this_method": false}, "notes_on_the_results": {"notes": ["The remaining notes are on the crystal's structure and ground state.", "The magnetic order is undecided, since the lowest states are too close to rank with confidence. Only some starts reach its moments, and DFT often gives such a metal moments that the real one lacks, so this one's may not be real."]}, "run_times": {"this_property": ["Our DFT code, r²SCAN single point with Bader charges (16 atoms, 256 k-points, spin-polarised): 3.4 min on 16 vCPUs (AMD EPYC)."]}}